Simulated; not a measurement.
{"property": "how strain changes a hop's barrier", "host": "3C-SiC", "formula": "SiC", "defect": "an interstitial La", "symbol": "La_i", "method": "Plane-wave PAW DFT, in a supercell of 256 sites with one k-point away from Γ, Gaussian smearing of 0.01 eV and no symmetry, at 0 K and without vibrations, dispersion or spin–orbit coupling. The starts are the lowest form and the highest saddle of the lowest path for long-range travel that a search with elastic bands had found in r²SCAN, without strain and with an older build. r²SCAN relaxed the atoms to 0.005 eV/Å without strain, and to 0.01 at each strain of the series. The saddle, to twice those forces, came from a minimum-mode search that tested its curvature and order once but not its ends, and was mostly followed by relaxations across that mode and our own Newton steps along it. HSE06 and PBEsol each moved the atoms again, without strain. Each method has its own lattice and elastic constants, and its cutoff's middle is 450 eV in r²SCAN, 390 eV in HSE06 and 390 eV in PBEsol. Each relaxed cell was searched for lower electronic states. A strained one starts from the unstrained structure and magnetic order, so another form may come lower under strain. Dipoles come from the stress less the perfect supercell's, averaged over the defect's own symmetry. Charged formation energies have Kumagai and Oba's correction, with r²SCAN's static permittivity and its slope in the strain. Their dipoles take the band edge's own slope, in place of the program's estimated offset. A barrier is a plain difference of energies.", "known_error": "This kind missed its check against measurements. The main methods missed five measured migration volumes, all small, by 93% of their mean size on average. Only one was in a host with a gap, germanium, where r²SCAN has the right sign but over twice the size. No saddle's anisotropy was checked. A migration volume can depend on the supercell's size, mostly in oxides and Ge. In r²SCAN a larger supercell changed 13 of 77 migration volumes by over 10% and 0.5 Å³, with a median of 19% among those. Ten of them were among the 32 in oxides, and two among the five in Ge.", "definitions": "Strain and stress are positive in tension. The conventional cell's a lies along x and its b in the plane of x and y, and tensors are listed as xx, yy, zz, yz, xz and xy. The elastic dipole is minus the formation energy's slope in the strain, with the atoms' chemical potentials fixed. The relaxation volume is that energy's slope in the pressure, where 1 Å³ is 6.24 meV/GPa. It's the crystal's change of volume at a fixed number of sites. An atom's listed neighbours are only its nearest, and may leave out bonds that are over about a tenth longer. A charged defect's values depend on where its electrons go, and have the Fermi level tied to the valence band's top unless they name the conduction band. Where a strain splits either edge, dipoles and slopes take its mean. The barrier is the saddle's energy over the lowest form's, which needn't lie beside it, and leaves out the defect's formation. The migration dipole is the saddle's less the mean over the lowest form's orientations, and a positive migration volume means that pressure raises the barrier. Under biaxial strain the crystal is a film on the named plane with a free face, and under uniaxial stress a bar along the named direction with free sides, both by linear elasticity. Slopes are for the printed orientation under each equivalent plane or direction. The series takes at each sign the one that lowers the energy most, as if the defect could turn, and does so for the form and the saddle separately, so it gives the easiest copy of this hop, which needn't be enough for long-range travel. The barrier's slopes hold only while a strain splits the lowest form's orientations by less than kT.", "notes": ["In its lowest form the added La has taken a site of Si, and the atom between the sites is the Si that it ousted.", "This charge needn't be the stable one at a given Fermi level."], "host_crystal": {"space_group": "F-43m", "a_b_c_Å": {"r²SCAN": [4.357, 4.357, 4.357], "HSE06": [4.349, 4.349, 4.349], "PBEsol": [4.356, 4.356, 4.356]}, "volume_per_atom_Å3": {"r²SCAN": 10.34, "HSE06": 10.28, "PBEsol": 10.33}, "bulk_modulus_GPa": {"r²SCAN": 226, "HSE06": 232, "PBEsol": 221}, "elastic_constants_in_r²SCAN_GPa": {"C11": 413, "C12": 133, "C44": 260}, "band_gap_eV": {"r²SCAN": 1.72, "HSE06": 2.22, "PBEsol": 1.24}, "gap_under_pressure_meV_per_GPa": {"r²SCAN": -2.8, "HSE06": -2.6, "PBEsol": -4.0}}, "lowest_form": {"charge": 3, "net_spin_μB": 0, "structure_in_r²SCAN": {"point_group_within_0.04_Å": "mm2", "in_words": "One La has 2 C at 2.19 Å, 2 C at 2.49 Å, 1 Si at 2.65 Å, 4 Si at 2.93 Å and 2 Si at 3.15 Å, and lies 0.49 Å from a site of Si, which in the perfect crystal has 4 neighbours at a mean 1.89 Å. One Si lies between the sites, with 4 C at 1.83 to 1.85 Å, 5 Si at 2.40 Å and 1 La at 2.65 Å. The host's other largest moves are C by 0.55 Å, C by 0.55 Å, C by 0.31 Å and C by 0.31 Å.", "nearest_atoms_Å": ["La 0.00 0.00 -1.33", "Si 0.00 0.00 1.33", "C -1.17 -1.17 0.53", "C 1.17 1.17 0.53", "C 1.06 -1.06 2.42", "C -1.06 1.06 2.42", "C -1.40 1.40 -2.25", "C 1.40 -1.40 -2.25", "Si -0.03 -2.40 1.40", "Si 2.40 0.03 1.40", "Si -2.40 -0.03 1.40", "Si 0.03 2.40 1.40", "Si 0.00 0.00 3.73", "Si -2.29 0.07 -3.14", "Si 0.07 -2.29 -3.14", "Si 2.29 -0.07 -3.14", "Si -0.07 2.29 -3.14", "Si -2.20 -2.20 -0.83", "Si 2.20 2.20 -0.83"]}, "Bader_charges_and_volumes_in_r²SCAN": "La +1.51 e and 17.2 Å³; Si +2.94 e and 3.5 Å³; the perfect host's C -2.89 e and 16.4 Å³; the perfect host's Si +2.89 e and 4.2 Å³", "elastic_dipole_eV": {"r²SCAN": [34.2, 34.2, 41.7, 0.0, 0.0, -11.0], "HSE06": [33.8, 33.8, 41.2, 0.0, 0.0, -10.9], "PBEsol": [31.8, 31.8, 38.3, 0.0, 0.0, -10.0]}, "relaxation_volume_Å3": {"r²SCAN": 26.0, "HSE06": 25.0, "PBEsol": 24.6}, "relaxation_volume_with_the_Fermi_level_at_the_conduction_band_Å3": {"r²SCAN": 24.6, "HSE06": 23.8, "PBEsol": 22.7}}, "saddle": {"charge": 3, "net_spin_μB": 0, "structure_in_r²SCAN": {"point_group_within_0.04_Å": "mm2", "in_words": "One La lies between the sites, with 1 C at 1.94 Å, 2 Si at 2.47 Å and 4 C at 2.59 Å. One Si lies between the sites, with 3 C at 1.79 to 1.88 Å, 1 Si at 2.42 Å and 1 La at 2.47 Å. One C lies between the sites, with 2 Si at 1.75 Å and 1 La at 1.94 Å. A site of Si, which in the perfect crystal has 4 neighbours at a mean 1.89 Å, is empty, with 3 C at 1.98 Å from its middle. A site of C, which in the perfect crystal has 4 neighbours at a mean 1.89 Å, is empty, with 2 Si at 2.18 Å from its middle. A site of Si, which in the perfect crystal has 4 neighbours at a mean 1.89 Å, is empty, with 3 C at 1.98 Å from its middle. In all, the count of empty sites is 3, and that of guests and atoms off their own sites 4. The host's other largest moves are Si by 0.33 Å and Si by 0.33 Å.", "nearest_atoms_Å": ["Si -0.81 -1.70 -1.70", "C 1.70 0.00 0.00", "La -0.24 0.00 0.00", "Si -0.81 1.70 1.70", "Si 2.16 1.19 -1.19", "Si 2.16 -1.19 1.19", "C 0.81 -2.24 -2.24", "C 0.81 2.24 2.24", "C -1.52 -2.26 -0.05", "C -1.52 2.26 0.05", "C -1.52 -0.05 -2.26", "C -1.52 0.05 2.26", "Si -0.30 -3.38 -3.38"]}, "Bader_charges_and_volumes_in_r²SCAN": "La +1.21 e and 16.7 Å³; Si +2.61 e and 4.9 Å³; C -2.05 e and 13.2 Å³", "elastic_dipole_eV": {"r²SCAN": [48.6, 32.1, 32.1, 12.6, 0.0, 0.0], "HSE06": [47.5, 31.4, 31.4, 12.3, 0.0, 0.0], "PBEsol": [44.9, 30.0, 30.0, 11.3, 0.0, 0.0]}, "relaxation_volume_Å3": {"r²SCAN": 26.6, "HSE06": 25.4, "PBEsol": 25.3}, "relaxation_volume_with_the_Fermi_level_at_the_conduction_band_Å3": {"r²SCAN": 25.3, "HSE06": 24.2, "PBEsol": 23.4}}, "hop": {"largest_moves_between_its_ends": "La by (0.4, -1.8, -1.2) Å, Si by (0.1, 0.2, -2.0) Å and Si by (-1.0, -0.8, -0.8) Å", "barrier_eV": {"r²SCAN": 3.17, "HSE06": 3.3, "PBEsol": 2.8}, "migration_dipole_eV": {"r²SCAN": [11.9, -4.5, -4.5, 12.6, 0.0, 0.0], "HSE06": [11.3, -4.8, -4.8, 12.3, 0.0, 0.0], "PBEsol": [11.0, -3.9, -3.9, 11.3, 0.0, 0.0]}, "migration_volume_Å3": {"r²SCAN": 0.7, "HSE06": 0.4, "PBEsol": 0.8}, "slopes_of_the_barrier": {"meV_per_%_of_biaxial_strain": {"(0 0 1), (0 1 0)": {"r²SCAN": -103, "HSE06": -98, "PBEsol": -99}, "(1 0 0)": {"r²SCAN": 167, "HSE06": 172, "PBEsol": 155}}, "meV_per_%_of_strain_under_uniaxial_stress": {"[1 1 0], [1 -1 0], [1 0 -1], [1 0 1]": {"r²SCAN": -55, "HSE06": -52, "PBEsol": -52}, "[0 1 1]": {"r²SCAN": -29, "HSE06": -25, "PBEsol": -24}, "[0 1 -1]": {"r²SCAN": 207, "HSE06": 207, "PBEsol": 188}}}, "classical_rates_with_an_assumed_prefactor_of_1e13_per_s": {"at_400_°C": {"log10_of_hops_per_s": {"r²SCAN": -10.7, "HSE06": -11.7, "PBEsol": -8.0}, "factor_at_1_GPa_of_pressure": {"r²SCAN": 0.93, "HSE06": 0.96, "PBEsol": 0.92}, "range_of_the_methods_in_decades": 3.7}, "at_1000_°C": {"log10_of_hops_per_s": {"r²SCAN": 0.5, "HSE06": -0.1, "PBEsol": 1.9}, "factor_at_1_GPa_of_pressure": {"r²SCAN": 0.96, "HSE06": 0.98, "PBEsol": 0.96}, "range_of_the_methods_in_decades": 2.0}}}, "agreement_of_the_methods": "Each of the defect's volumes and slopes has 3 methods. Of the 10 that aren't close to zero, they agree on every sign, and their range is a median 8% of the largest size.", "series_in_r²SCAN": {"hydrostatic_pressure": {"volume_change_%": [-1.5, 0.0, 1.5], "pressure_GPa": [3.5, 0.0, -3.29], "lowest_form": {"mean_distance_from_La_to_its_2_nearest_C_Å": [2.177, 2.188, 2.198]}, "saddle": {"mean_distance_from_La_to_its_1_nearest_C_Å": [1.934, 1.94, 1.947]}, "barrier_eV": [3.182, 3.168, 3.153]}, "biaxial_strain_on_(0 0 1)_unless_another_is_named": {"strain_%": [-2.0, -1.0, 0.0, 1.0, 2.0], "stress_GPa": [-9.86, -4.76, 0.0, 4.44, 8.59], "volume_change_per_unit_strain": 1.35, "lowest_form": {"plane": ["(0 0 1)", "(0 0 1)", null, "(0 1 0)", "(0 1 0)"], "mean_distance_from_La_to_its_2_nearest_C_Å": [2.172, 2.179, 2.188, 2.197, 2.208]}, "saddle": {"plane": ["(1 0 0)", "(1 0 0)", null, "(0 0 1)", "(0 0 1)"], "mean_distance_from_La_to_its_1_nearest_C_Å": [1.938, 1.939, 1.94, 1.948, 1.957]}, "barrier_eV": [2.958, 3.074, 3.168, 3.101, 3.024]}, "uniaxial_stress_along_[1 1 0]_unless_another_is_named": {"strain_%": [-1.0, 0.0, 1.0], "stress_GPa": [-5.02, 0.0, 4.75], "volume_change_per_unit_strain": 0.72, "lowest_form": {"direction": ["[1 1 0]", null, "[1 -1 0]"], "mean_distance_from_La_to_its_2_nearest_C_Å": [2.188, 2.188, 2.198]}, "saddle": {"direction": ["[0 1 -1]", null, "[1 1 0]"], "mean_distance_from_La_to_its_1_nearest_C_Å": [1.934, 1.94, 1.944]}, "barrier_eV": [3.106, 3.168, 3.17]}}, "run_times": ["r²SCAN relaxation and search for lower states of the perfect supercell, in the DFT code (256 atoms): 128 s on 8 vCPUs (AMD EPYC).", "r²SCAN relaxation and search for lower states, in the DFT code (257 atoms): 340 s on 8 vCPUs (Intel Xeon).", "r²SCAN relaxations and searches for lower states under strain of the perfect supercell, in the DFT code, 7 runs (256 atoms): 185 to 572 s each on 8 vCPUs (AMD EPYC).", "r²SCAN relaxations and searches for lower states under strain, in the DFT code (257 atoms): 917 s on 8 vCPUs (AMD EPYC).", "r²SCAN saddle search and search for lower states, in the DFT code (257 atoms): 1,122 s on 8 vCPUs (AMD EPYC).", "r²SCAN saddle searches and searches for lower states under strain, in the DFT code (257 atoms): 11,245 s on 8 vCPUs (Intel Xeon).", "HSE06 relaxation and search for lower states of the perfect supercell, in the DFT code (256 atoms): 32 s on one H200.", "HSE06 relaxation and search for lower states, in the DFT code (257 atoms): 1,123 s on 16 vCPUs (Intel Xeon).", "HSE06 saddle search and search for lower states, in the DFT code (257 atoms): 1,176 s on 16 vCPUs (AMD EPYC).", "PBEsol relaxation and search for lower states of the perfect supercell, in the DFT code (256 atoms): 73 s on 8 vCPUs (AMD EPYC).", "PBEsol relaxation and search for lower states, in the DFT code (257 atoms): 118 s on 8 vCPUs (AMD EPYC).", "PBEsol saddle search and search for lower states, in the DFT code (257 atoms): 185 s on 8 vCPUs (AMD EPYC)."]}